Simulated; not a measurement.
{"defect": "a dangling bond on Ge, backed by three Si", "passivant": "H", "place": "0.6 Å into the Si₀.₇₅Ge₀.₂₅ from interface 2, relaxed Si₀.₇₅Ge₀.₂₅(001) under SiO₂", "stack": "SiO₂ on relaxed Si₀.₇₅Ge₀.₂₅(001)", "series": ["one dangling bond's passivants (at H109, a dangling bond on Ge, backed by three Si) in a stack of SiO₂ on relaxed Si₀.₇₅Ge₀.₂₅(001), by the passivant", "H on the dangling bonds in a stack of SiO₂ on relaxed Si₀.₇₅Ge₀.₂₅(001)", "H, at the dangling bond that H109 leaves in a stack of SiO₂ on relaxed Si₀.₇₅Ge₀.₂₅(001), and in stacks of the same bonding, by the channel's share of Ge"], "model": "The clean cell has 212 atoms and is 11.0 × 11.0 Å in the plane. It repeats 18 Å of Si₀.₇₅Ge₀.₂₅ and 12 Å of amorphous SiO₂, with no vacuum. In the plane the Si₀.₇₅Ge₀.₂₅ has r²SCAN's lattice constant (a = 5.495 Å). The alloy is ordered, but its atoms that bond to the film's anions are all Si, and those that bear H are Ge. Its band edges are those of a 16-atom cell of another order, which in r²SCAN lay within 0.06 eV (about 10% of the gap) of the mean of six random 64-atom ones. The film is one small, fully bonded network of about 2.3 g/cm³, which stands in for the glass. The channel's atoms with one, two and three bonds to O number 5, 2 and 1 at interface 1, and 4, 3 and 2 at interface 2. The cell has the bonds of a model of SiO₂ on relaxed Si₀.₅Ge₀.₅(001). That is one of 48 networks that were annealed by switching bonds under a model of springs, with four H atoms on chosen sorts of site. The learned potential PET-MAD relaxed the lowest, and r²SCAN chose among eight for a low energy, a clean gap, a small field in the channel and a usual density. The cell was aged until 47 anneals and pushes with PET-MAD proposed nothing that r²SCAN put 0.01 eV lower. r²SCAN then relaxed its atoms and its period. A real interface has many local structures, and this is only one. The alloy's order has two planes of pure Si and two of half Ge in turn, which a trend with depth will follow.", "method": "Plane-wave PAW DFT in our DFT code, with waves that fade out about a cutoff of 510 eV and end at 561, the one k-point (¼, ¼, ¼) and 0.01 eV of Gaussian smearing. The meta-GGA r²SCAN and the screened hybrid HSE06 each relaxed all the atoms, at a fixed lattice. The learned potential PET-MAD, which knows no charge, relaxed 10 starts of the bare defect and 12 with the passivant, and proposed their forms. Rough neutral single points, and then the relaxed states' orbitals, suggested which charges could be stable with the Fermi level between about -1.6 and 2.6 eV on HSE06's scale below. No charge past ±4 was tried, nor past ±2 in a cell that differs from the clean one only by an O atom or an added H. r²SCAN relaxed the likeliest forms, and any that were built by rule, with the charge +1, 0 or −1 when bare and 0 with the passivant. In each charge that the passivated one held, it also relaxed any new form among the lowest two that another learned potential found from those forms and 32 or more distortions. HSE06 relaxed the lowest of them, and further starts. Each charge's lowest state was then solved again with a free spin and a search for lower electronic states. A charge counts only if it stays at the defect, and its periodic images are removed by this study's own solution of Komsa and Pasquarello's model for layered dielectrics. The single points are only of the charges that HSE06 holds. So small a cell can't show a shallow level. A layer's band edges are calculated apart, in the same functional on a k-mesh, and lined up by the potential at its inner atoms. They are the bulk material's, and lack a thin layer's confinement, though a monolayer's are those of the lone sheet. A crystal's have r²SCAN's shift from spin–orbit coupling, which nothing else has, and a glass's lie in the tails of its bands. No energy has vibrations or temperature.", "known_errors": "Against 10 measured activation energies of H₂'s reaction with dangling bonds and of the H's loss, with zero-point terms, HSE06 was 0.35 eV off on average (16% of their size). That missed our marks, but beat predicting no change between like cases. The others' mean misses were: HISS 0.36 eV (17%), r²SCAN 0.39 eV (18%). At the Si and Ge of a channel, its barriers counted from H₂ in the gas were on average 0.33 eV too low (21%), and its energies to free an H atom 0.48 eV too high (18%). Some of the measured barriers count from H₂ dissolved in the oxide, which could move that first error by 0.1 eV (6%) either way. Those are all in Si, SiGe, SiC or SiO₂, and no other material's, passivant's or step's energy was checked. r²SCAN's anharmonic X–H stretches were on average 2.6% from 12 measured ones, some of them on free surfaces. That failed our check, as it did no better between like cases than predicting no change. Against 10 measured levels of dangling bonds at Si and SiC under SiO₂, HSE06 was 0.58 eV off on average (28% of the gap). That failed our check, as it did no better between like cases than predicting no change. On Si its +1/0 levels were on average 0.31 eV too low (28%), and its 0/−1 levels 0.13 eV too high (12%). On SiC those of a C adatom over a second-layer C, which may not be the measured centre, were 2.01 eV too high (62%). Against 46 measured levels of main-group defects in bulk crystals, placed in the middle of such stacks' channels, HSE06 gave a value for 43, and was 0.13 eV off on average (7% of the gap). That missed our marks, but beat predicting no change between like cases. Against 24 measured levels of transition metals placed likewise, HSE06 was 0.18 eV off on average (13% of the gap). That passed our check. Against 9 measured levels in insulators, which are less surely assigned, HSE06 gave a value for 7, and was 0.54 eV off on average (8% of the insulator's calculated gap), mostly too low. That missed our marks, but beat predicting no change between like cases. Against 36 measured valence offsets at insulators, HSE06 was 0.73 eV off on average (36% of their size), mostly too low. That missed our marks, but beat predicting no change between like cases. HSE06's isotropic hyperfine couplings were a median of 22% from 9 measured ones. That missed our marks, but beat predicting no change between like cases. A 4×4 k-mesh moved r²SCAN's formation energies of seven defects by up to 0.03 eV (about 1%) in a stack on Si that is 12 Å wide, and a Si vacancy's by 0.18 eV (about 5%) in one of 11 Å. The search for forms had one round unless the method says two, and it can miss a lower one, above all in a glass. After one round, a harder search put some charge over 0.1 eV lower in r²SCAN in 18 of 70 random defects, by 0.55 eV on average (19% of those formation energies) and up to 1.3. After two, a third round did so in 8 of 50 others, by 0.47 eV on average (23% of those formation energies) and up to 1.0. A state with fewer than two unpaired electrons had our DFT code's light search for lower electronic states, and its standard one lowered none of 180 such states. In 139 defects, VASP's r²SCAN levels on the same structures differed by 0.02 eV on average (0.8% of the first layer's HSE06 gap). In 73 cases drawn at random, a wider search from another seed found a passivated form over 0.1 eV lower in r²SCAN for 21, by up to 3.44 eV (74% of its binding energy). In 69 cases, VASP's r²SCAN binding energy on the same structures differed by 0.03 eV on average (0.5%).", "notes": ["The passivated site is the clean stack's own, which was built round this H.", "In each charge the search preferred forms in which the passivant stays as a cap on that atom. One with other bonds can be lower.", "The lone interstitial: In HSE06's charge +1 it brings the new bonds Si49–H213 and Si58–H213. In HSE06's charge −1 it brings the new bond Si49–H213.", "Bare: At a level outside the gap of Si₀.₇₅Ge₀.₂₅, one of the two charges would in time give its carrier to those bands. It stays at the defect here, since this thin cell's gap is wider or its own atoms hold it.", "With the passivant: No other charge was run, as no form had an orbital at the defect that could take one in that range. This cell can't show a shallow level."], "conventions": "Edges, levels and orbitals count from each functional's own valence edge of Si₀.₇₅Ge₀.₂₅, where that layer comes nearest to the bare defect, though a lone interstitial inside that layer counts from the edge at its own place. A built-in field makes that edge vary with depth, which moves any energy that changes the charge. A binding energy is what it takes to remove the passivant, and a reaction energy is negative where passivation gives energy off. An energy at an edge or at mid-gap has the Fermi level there in Si₀.₇₅Ge₀.₂₅, and each defect in its lowest held charge. Atoms keep their numbers in the clean stack, added ones follow those, and z runs across the layers. Each near atom is at its periodic image nearest the defect, so a bond may cross the cell's edge. An IAO charge is an atom's charge in our DFT code's intrinsic atomic orbitals.", "band_edges_eV": {"HSE06": {"Si₀.₇₅Ge₀.₂₅": {"valence": 0.0, "conduction": 1.01}, "amorphous SiO₂": {"valence": -4.04, "conduction": 3.44}}, "HISS": {"Si₀.₇₅Ge₀.₂₅": {"valence": 0.0, "conduction": 1.27}, "amorphous SiO₂": {"valence": -4.54, "conduction": 4.0}}, "TASK": {"Si₀.₇₅Ge₀.₂₅": {"valence": 0.0, "conduction": 0.94}, "amorphous SiO₂": {"valence": -3.8, "conduction": 4.7}}, "r²SCAN": {"Si₀.₇₅Ge₀.₂₅": {"valence": 0.0, "conduction": 0.67}, "amorphous SiO₂": {"valence": -3.42, "conduction": 2.95}}, "G₀W₀ from HSE06, in the bulk crystal, on HSE06's scale, with no like correction to the defect's levels": {"known_error": "G₀W₀'s edges aren't shown to be better than the hybrids'. It has no vertex terms or vibrations, its gap of Si is 1.41 eV, or 26% over the 1.12 measured at room temperature, and a start from r²SCAN made seven crystals' gaps 6 to 15% narrower.", "Si₀.₇₅Ge₀.₂₅": {"valence": -0.55, "conduction": 0.72}}}, "binding_energy_eV": {"against a free H atom": {"with both in charge 0": {"HSE06": 3.28, "HISS": 3.36, "r²SCAN": 3.32}, "at the valence edge": {"HSE06": 3.28, "HISS": 3.36, "r²SCAN": 3.32}, "at mid-gap": {"HSE06": 3.1, "HISS": 3.36, "r²SCAN": 3.05}, "at the conduction edge": {"HSE06": 2.59, "HISS": 2.73, "r²SCAN": 2.72}}, "against interstitial H, as found at one place 8.6 Å into the Si₀.₇₅Ge₀.₂₅": {"at the valence edge, where HSE06 gives that the charge +1": {"HSE06": 2.04, "r²SCAN": 2.18}, "at mid-gap, where HSE06 gives that the charge +1": {"HSE06": 2.36, "r²SCAN": 2.22}, "at the conduction edge, where HSE06 gives that the charge −1": {"HSE06": 1.39, "r²SCAN": 1.55}}}, "reaction_energy_at_mid-gap_eV": {"exchanging atoms with H₂ molecules": {"HSE06": -0.83, "HISS": -1.1, "r²SCAN": -0.72}}, "effect on the gap of Si₀.₇₅Ge₀.₂₅": {"bare, it has a deep level in the gap; with the passivant, it is neutral across the gap": ["HSE06", "HISS", "r²SCAN"]}, "lowest_held_charges_as_the_Fermi_level_rises_through_that_gap": {"bare": {"HSE06": ["0", "−1"], "HISS": ["0", "−1"], "TASK": ["0", "−1"], "r²SCAN": ["0", "−1"]}, "passivated": {"HSE06": ["0"], "HISS": ["0"], "r²SCAN": ["0"]}}, "charge_transition_levels_eV": {"bare": {"+1/0": {"HSE06": -0.33, "HISS": -0.21, "TASK": -0.87, "r²SCAN": -0.61}, "0/−1": {"HSE06": 0.32, "HISS": 0.63, "TASK": 0.09, "r²SCAN": 0.06}}, "passivated": "No deep level was found."}, "agreement_of_the_functionals": {"spread_of_the_binding_energy_at_mid-gap": "0.31 eV, or 10% of HSE06's binding energy", "all_give_the_reaction_with_the_elements_one_sign": true, "all_give_one_effect_on_the_gap": true}, "bare_at_mid-gap_in_HSE06": [{"charge": "−1", "net_spin_moment_mu_B": 0, "atoms": [{"atom": "Ge3", "bonds_angstrom": {"Si108": 2.38, "Si12": 2.452, "Si11": 2.483}, "bond_angles_degrees": [87.2, 98.2, 98.4], "iao_charge": -0.33, "iao_charge_in_the_clean_stack": -0.04}], "largest_move_of_a_host_atom_angstrom": {"within 5 Å": 0.43, "beyond": 0.13}, "localised_orbitals": [{"eV": -0.13, "spin": "both", "filling": 1.0, "share_on_the_near_atoms": 0.65, "largest_shares": {"Ge3": 0.37, "Si12": 0.08, "Si11": 0.06}}], "included_correction_for_periodic_images_eV": 0.05}], "passivated_in_HSE06": [{"charge": "0", "net_spin_moment_mu_B": 0, "atoms": [{"atom": "Ge3", "bonds_angstrom": {"H109": 1.524, "Si108": 2.324, "Si12": 2.397, "Si11": 2.428}, "bond_angles_degrees": [98.0, 107.7, 108.8, 108.9, 112.3, 120.1], "iao_charge": -0.04, "iao_charge_in_the_clean_stack": -0.04}, {"atom": "H109", "bonds_angstrom": {"Ge3": 1.524}, "iao_charge": -0.04, "iao_charge_in_the_clean_stack": -0.04}], "distances_across_the_defect_angstrom": {"Ge3–H109": 1.52}, "largest_move_of_a_host_atom_angstrom": {"within 5 Å": 0.01, "beyond": 0.01}, "included_correction_for_periodic_images_eV": 0.0, "near_atoms_angstrom": {"H109": [0.5, 0.51, -0.26], "Ge3": [-0.5, -0.51, 0.26], "Si12": [0.65, -2.12, 1.6], "Si11": [-2.11, 0.67, 1.64], "Si108": [-2.01, -1.5, -1.21], "O200": [-1.69, 1.54, -2.06], "O111": [3.07, 1.29, 0.14], "O110": [1.3, 3.11, 0.11], "Si20": [1.99, -0.72, 2.94], "Si19": [-0.68, 2.0, 2.94], "O172": [-3.21, -0.49, -1.65], "O163": [-2.6, -2.55, -0.14], "O177": [0.6, 1.77, -3.31], "O211": [-1.65, -2.35, -2.55], "Si15": [3.55, 0.4, 1.44], "Si10": [0.52, 3.56, 1.51], "Si4": [2.76, 2.74, -0.51], "Si122": [-0.88, 2.37, -3.19], "O191": [2.75, 2.61, -2.15]}}], "hydrogen's_vibrations_in_r²SCAN": {"charge": "0", "stretches_with_only_that_bond's_atoms_moving_per_cm": [{"bond": "Ge3–H109", "length_angstrom": 1.523, "with_H": {"harmonic": 2146, "anharmonic_fundamental": 2085}, "with_D": {"harmonic": 1529, "anharmonic_fundamental": 1497}}], "harmonic_modes_of_its_H_with_all_other_atoms_held_per_cm": [561, 616, 2134], "their_zero_point_energy_eV": {"H": 0.205, "D": 0.145}}, "run_times": ["r²SCAN relaxation in our DFT code, 42 runs (211 to 213 atoms): 55 to 850 s each on 16 vCPUs (AMD EPYC, AMD EPYC 9755, AMD EPYC 9R45, Intel Xeon, Intel Xeon 6975P-C, Intel Xeon Platinum 8375C).", "search of the defect's forms with the learned potential PET-MAD, 4 runs (211 to 213 atoms): 139 to 345 s each on 16 vCPUs (AMD EPYC).", "r²SCAN single point with a search for lower states in our DFT code, 8 runs (211 to 213 atoms): 92 to 510 s each on 16 vCPUs (AMD EPYC, AMD EPYC 9755, Intel Xeon).", "r²SCAN rough single points on the proposed forms in our DFT code, 10 runs (211 to 213 atoms): 51 to 182 s each on 16 vCPUs (AMD EPYC 9755, AMD EPYC 9R45, Intel Xeon, Intel Xeon 6975P-C).", "HSE06 relaxation in our DFT code, 11 runs (211 to 213 atoms): 195 to 1,342 s each on 16 vCPUs (AMD EPYC, Intel Xeon).", "HSE06 single point with a search for lower states in our DFT code (212 atoms): 30 s on one H200.", "HSE06 single point with a search for lower states in our DFT code, 7 runs (211 to 213 atoms): 533 to 1,572 s each on 32 vCPUs (AMD EPYC, Intel Xeon).", "HISS single point with a search for lower states in our DFT code, 3 runs (211 atoms): 45 to 74 s each on one H100.", "HISS single point with a search for lower states in our DFT code (212 atoms): 56 s on one H200.", "TASK single point with a search for lower states in our DFT code, 3 runs (211 atoms): 11 to 13 s each on one H100.", "TASK single point with a search for lower states in our DFT code (212 atoms): 88 s on 16 vCPUs (AMD EPYC).", "r²SCAN relaxation in our DFT code (212 atoms): 20 s on one H100.", "relaxations with a learned potential, and not DFT, 7 runs (212 to 213 atoms): 5 to 9 s each on one shared H100.", "HISS single point with a search for lower states in our DFT code (212 atoms): 632 s on 32 vCPUs (AMD EPYC).", "r²SCAN displacements of hydrogen in our DFT code (212 atoms): 403 s on 16 vCPUs (Intel Xeon)."]}